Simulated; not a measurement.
{"formula": "CaRuSi", "space_group": "P4/nmm", "property": "orbital make-up of the electronic states", "method": {"name": "r²SCAN, with Löwdin's projections of the states", "program": "our DFT code", "known_error": "In our tests on 61 crystals, our DFT code and VASP agreed within 0.05 eV on a centre and 1 point on a share nine times in ten, but another choice of orbitals often changes a share by 10 to 60% of itself, and typically moves a centre by 0.1 eV, or by 0.3 for an early metal's d and 0.7 for a metal's p."}, "notes": ["Our DFT code projects the states on free atoms' orbitals, made orthogonal by Löwdin's method, and our own script averages over energy, so counts and shares are approximate.", "A shell's centre is the mean energy of the middle 80% of its filled states, over all its element's atoms, and its marks are the means around their 10% and 90% points. Its count includes its share of the bonds, so a formally empty shell has one too.", "Energies are from the Fermi level, and states are counted down to −12 eV, or −17 for Si 3p. A shell may have gaps between its marks, so its centre is a mean and needn't be a level. Weight in a distant band can pull a mark far out, and the centre too.", "Densities of states are of both spins, and are converged to about 5%, except beside narrow peaks and in dips. Those at the Fermi level are averaged over about 0.1 eV, so beside a steep edge they take in its tail.", "The rest of the states lies in shells that aren't named, such as most elements' outer s, or in no orbital, as between the atoms. Most metals' empty p shells aren't projected on, so their neighbours' counts and shares take in part of that weight.", "The empty d shell of Ca is projected on for the shares, and not for the counts.", "The d shell of Ca is wide enough to take in part of the neighbours' states, so its weight at the Fermi level can be too high."], "values": {"filled_shells": {"Ru 4d": {"electrons_per_atom": 7.7, "centre_eV": -2.41, "lower_mark_eV": -4.8, "upper_mark_eV": -0.8}, "Si 3p": {"electrons_per_atom": 3.1, "centre_eV": -3.11, "lower_mark_eV": -4.7, "upper_mark_eV": -0.7}}, "states_at_the_fermi_level_per_eV_per_atom": 0.32, "mean_states_per_eV_per_atom_in_ranges_from_the_fermi_level": {"−1.5 to 0 eV": 0.81, "−0.3 to 0 eV": 0.43, "0 to 0.3 eV": 0.26, "0 to 1.5 eV": 0.43}, "shares_at_the_fermi_level_percent": {"Ru 4d": 38, "Si 3p": 29, "Ca 3d": 18, "the rest": 15}, "states_at_the_fermi_level_per_eV_per_atom_of_its_element": {"Ca 3d": 0.17, "Ru 4d": 0.37, "Si 3p": 0.28}}, "structure": {"origin_choice": 2, "cell": {"a": 4.254, "c": 6.634}, "sites": [["Ca", "2c", 0.25, 0.25, 0.3199], ["Ru", "2a", 0.75, 0.25, 0], ["Si", "2c", 0.25, 0.25, 0.8329]], "relaxed_in": "r²SCAN", "starting_structure": "a calculated one, made by putting other elements into a structure from the Materials Project or the Crystallography Open Database and relaxing it with the learned potential PET-OMat"}, "ground_state": {"method": "r²SCAN", "program": "our DFT code", "energy_above_hull_meV_per_atom": 0, "magnetic_order": "none"}, "notes_on_the_results": {"notes": ["Within 1.5 eV of the Fermi level the density of states, per eV and atom and averaged over about 0.1 eV, is highest (1.56) at −0.90 eV. It stays above half of that from −1.13 to −0.73 eV. Within 1.5 eV of the Fermi level it is lowest (0.26) at +0.15 eV."]}, "run_times": {"this_property": ["Our DFT code, r²SCAN single point with density of states, 2 runs (6 atoms, 384 k-points, 2,560-point k-mesh for the density of states): 27 to 28 s each on 4 vCPUs (AMD EPYC).", "Of these, the runs added for the analysis of the shells (methods run: r²SCAN) used 1.9 vCPU-minutes.", "Of these, the runs added for the analysis of the Fermi level (methods run: r²SCAN) used 1.8 vCPU-minutes.", "A calculation may also rest on runs that weren't added for it."]}}